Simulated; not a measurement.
{"formula": "C12H12N2O2S", "space_group": "P-1", "property": "band gap", "method": {"name": "HSE06, without phonons or spin–orbit coupling, but for the values that name the coupling", "program": "dft", "known_error": ""}, "notes": ["HSE06's band edges were sought on its k-mesh, at points where the ground state's bands lie at or near their edges, and where its own levels pointed to a narrower gap. So a place that symmetry doesn't fix is usually taken from those bands, and is only rough.", "Coordinates of k are in the reciprocal axes of the conventional cell."], "caution": "The crystal's structure or ground state is in some doubt; see the notes after the results.", "structure": {"cell": {"a": 7.189, "b": 8.528, "c": 9.811, "alpha": 103.95, "beta": 91.05, "gamma": 110.19}, "sites": [["C", "2i", 0.0348, 0.1892, 0.3255], ["C", "2i", 0.1575, 0.34, 0.4432], ["C", "2i", 0.1998, 0.296, 0.5643], ["C", "2i", 0.1872, 0.3687, 0.9109], ["C", "2i", 0.2256, 0.5168, 0.4409], ["C", "2i", 0.2934, 0.0241, 0.0551], ["C", "2i", 0.3371, 0.3504, 0.8072], ["C", "2i", 0.3395, 0.6393, 0.5697], ["C", "2i", 0.3825, 0.585, 0.6876], ["C", "2i", 0.4292, 0.1398, 0.184], ["C", "2i", 0.4691, 0.071, 0.2933], ["C", "2i", 0.4159, 0.8189, 0.5852], ["H", "2i", 0.0388, 0.3504, 0.2178], ["H", "2i", 0.0364, 0.284, 0.8641], ["H", "2i", 0.142, 0.1617, 0.5673], ["H", "2i", 0.1397, 0.0118, 0.0731], ["H", "2i", 0.2229, 0.3317, 1.0042], ["H", "2i", 0.1931, 0.5022, 0.9443], ["H", "2i", 0.3201, 0.2149, 0.7672], ["H", "2i", 0.2984, 0.8941, 0.0309], ["H", "2i", 0.3273, 0.0761, 0.9637], ["H", "2i", 0.4062, 0.9323, 0.2804], ["H", "2i", 0.4893, 0.4258, 0.855], ["H", "2i", 0.3802, 0.8659, 0.4987], ["O", "2i", 0.0196, 0.7797, 0.7917], ["O", "2i", 0.0153, 0.9595, 0.6648], ["N", "2i", 0.3075, 0.4101, 0.6816], ["N", "2i", 0.5057, 0.3086, 0.1934], ["S", "2i", 0.1815, 0.5879, 0.3008]], "relaxed_in": "r²SCAN+rVV10", "starting_structure": "a measured one from the Crystallography Open Database"}, "values": {"band_gap_eV": 2.74, "gap_type": "indirect", "valence_top_at": "zone-boundary point k = (0.5, −0.5, 0)", "conduction_bottom_at": "zone-boundary point k = (0, 0, 0.5)", "least_direct_gap_eV": 2.89, "least_direct_gap_at": "near k = (−0.05, 0.18, 0.16)", "band_gap_with_spin_orbit_eV": 2.74}, "ground_state": {"method": "r²SCAN+rVV10", "program": "dft", "energy_above_hull_meV_per_atom": 172, "band_gap_eV": 2.12, "magnetic_order": "none"}, "notes_on_the_results": {"notes": ["Spin–orbit coupling doesn't change the gap in r²SCAN on this structure, and so is taken not to change HSE06's.", "The remaining notes are on the crystal's structure and ground state.", "The crystal's relaxation moved far from the starting structure.", "Its volume ends 8% smaller than in the measured structure from which it began. The calculation leaves out thermal and zero-point expansion."]}, "run_times": {"this_property": ["HSE06 single point with band energies (58 atoms, 24 k-points, bands at 5 k-points): 36 s on 32 vCPUs (AMD EPYC).", "r²SCAN single point, 2 runs (58 atoms): 9 s (24 k-points) and 17 s (72 k-points) on 16 vCPUs (AMD EPYC).", "r²SCAN single point with band energies, 3 runs (58 atoms, 24 k-points): from 15 s (bands at 30 k-points) to 23 s (bands at 86 k-points) on 16 vCPUs, summing to 56 s.", "r²SCAN+SOC single point with band energies (58 atoms, 24 k-points, with a search for the band edges over many further k-points): 22 s on 16 vCPUs (AMD EPYC).", "Together these used 47 vCPU-minutes.", "Of these, the runs added for a study of the band edges with spin–orbit coupling (methods run: r²SCAN, r²SCAN+SOC) used 28 vCPU-minutes.", "A calculation may also rest on runs that weren't added for it."]}}